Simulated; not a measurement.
{"formula": "Ba4Mn3O7(BO3)", "space_group": "Amm2", "property": "band gap", "method": {"name": "HSE06, without phonons or spin–orbit coupling", "program": "dft", "known_error": "In our tests on 44 magnetic insulators of 3d metals, HSE06 missed the measured gap, mostly an edge of absorption, by 0.7 eV on average, and was usually too wide."}, "notes": ["Whether the gap is direct is judged in the zone of the magnetic cell, which is twice as large as the crystal's primitive cell and folds its bands.", "The remaining notes are on the crystal's structure and ground state.", "r²SCAN+U can choose the wrong magnetic order, or give one to a crystal that really has none."], "structure": {"cell": {"a": 3.853, "b": 16.743, "c": 7.832}, "sites": [["Ba", "4d", 0, 0.1256, -0.001], ["Ba", "4d", 0, 0.1287, 0.5], ["Mn", "2b", 0.5, 0, 0.7552], ["Mn", "4e", 0.5, 0.2412, 0.7494], ["B", "2b", 0.5, 0, 0.2031], ["O", "2a", 0, 0, 0.7255], ["O", "2b", 0.5, 0, 0.025], ["O", "4d", 0, 0.2474, 0.249], ["O", "4e", 0.5, 0.0729, 0.2837], ["O", "4e", 0.5, 0.1158, 0.7454], ["O", "4e", 0.5, 0.2476, 0.9998]], "relaxed_in": "r²SCAN+U (U = 1.7 eV on Mn)", "starting_structure": "a guess, made by putting other elements into another crystal's structure, and relaxing or resizing it with learned potentials"}, "values": {"band_gap_eV": 2.47, "gap_type": "indirect", "least_direct_gap_eV": 2.54, "sizes_of_the_largest_moments_within_atomic_spheres_μB": {"Mn": 3.33}}, "ground_state": {"method": "r²SCAN+U", "program": "dft", "energy_above_hull_meV_per_atom": 9, "band_gap_eV": 1.16, "magnetic_order": "antiferromagnetic"}, "run_times": {"this_property": ["HSE06 single point with band energies (36 atoms, 16 k-points, bands at 5 k-points, spin-polarised): 2.9 min on 16 vCPUs (AMD EPYC)."]}}